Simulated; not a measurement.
{"formula": "TbNbO4", "space_group": "C2/c", "property": "surface energy and band edges", "of": {"face": "(1 1 0)", "termination": "TbO, with O at 0.44 Å beneath it as cut"}, "method": {"name": "r²SCAN on a slab, with HSE06 for the band edges that are marked so", "program": "our DFT code", "known_error": "In our tests on ten faces, ionisation energies were on average 0.4 eV off in HSE06 and 0.8 in r²SCAN, and up to 1.1 and 1.7 too low (MgO), and seven faces' affinities 0.3 and 0.4 eV off on average, and up to 0.9 and 1.2; the surface energy is untested."}, "notes": ["The cut breaks 19.2 Tb–O (2.33 to 2.42 Å) bonds per nm², for the two new faces together.", "The band edges leave out the 4f levels of Tb, which may really lie in the gap and set the ionisation energy or the affinity.", "The slab is bare and stoichiometric. A learned potential (PET-OMat) chose its cut and starting positions, from which r²SCAN relaxed it, with its middle held. A reconstruction may have been missed.", "The remaining notes are on the crystal's structure and ground state.", "Tb is calculated as trivalent, with its 4f electrons held in the core, so their moment and levels are left out. Its PAW file is pslibrary's, regenerated with an added f projector that was set by agreement with VASP.", "Tb's filled 4f level can really lie above the anions' bands, and narrow the gap greatly.", "The gap in r²SCAN is usually too narrow, unless a real 4f level lies inside it."], "structure": {"cell": {"a": 7.106, "b": 11.018, "c": 5.104, "beta": 131.81}, "sites": [["Tb", "4e", 0, 0.1284, 0.25], ["Nb", "4e", 0, 0.6081, 0.25], ["O", "8f", 0.1593, 0.2898, 0.6612], ["O", "8f", 0.2466, 0.4675, 0.1997]], "relaxed_in": "r²SCAN", "starting_structure": "a calculated one from the Materials Project", "slab": {"atoms": 60, "thickness_A": 23.9, "surface_cell": {"a": 5.1, "b": 6.56, "gamma": 68.8}}}, "values": {"surface_energy_J_per_m2": 1.27, "ionisation_energy_eV": 5.63, "electron_affinity_eV": 1.47, "ionisation_energy_hse06_eV": 6.31, "electron_affinity_hse06_eV": 1.07, "gap_at_face_eV": 4.16, "tensile_surface_stress_averaged_over_directions_N_per_m": 1.4, "outer_atoms_move_out_from_slab_middle_A": {"O": 0.16, "Tb": -0.3}}, "ground_state": {"method": "r²SCAN", "program": "our DFT code", "energy_above_hull_meV_per_atom": 0, "magnetic_order_without_4f_moments": "none"}, "repeats": [{"of": "a slab", "report": ["VASP repeated this slab, with its atoms where our DFT code left them. Its figures, with our DFT code's in brackets, are: surface energy 1.25 J/m² (1.27 J/m²); surface stress 1.5 N/m (1.4 N/m); ionisation energy 5.61 eV (5.63 eV); electron affinity 1.46 eV (1.47 eV).", "Its runs were for 2 slabs together.", "The f projector that our DFT code uses for Tb was set by agreement with VASP, so the two codes aren't wholly independent here."]}], "run_times": {"this_property": ["The learned potential PET-OMat, first guess at the structure, which DFT may not use (12 atoms): 10 s on 4 vCPUs (AMD EPYC).", "The learned potential PET-OMat, screening and relaxations of candidate slabs, 3 runs (at most 128 atoms): from 73 s (1 face) to 7.2 min (14 faces) on 16 vCPUs, summing to 10 min.", "Our DFT code, r²SCAN relaxation in a fixed cell, 6 runs (cell with vacuum): from 22 s (24 atoms, 16 k-points, 5 steps) to 45 s (36 atoms, 16 k-points, 7 steps) on 16 vCPUs (Intel Xeon), summing to 3.6 min.", "Our DFT code, r²SCAN single point, 7 runs: from 15 s (12 atoms, 80 k-points) to 39 s (36 atoms, 6 k-points, cell with vacuum) on 4 vCPUs (Intel Xeon), summing to 3.0 min.", "Our DFT code, r²SCAN single point, 5 runs (16 k-points, cell with vacuum): from 9 s (36 atoms) to 43 s (60 atoms) on 16 vCPUs, summing to 1.9 min.", "Our DFT code, r²SCAN single point with band energies, 3 runs (16 k-points, cell with vacuum): from 33 s to 65 s (both of those: 60 atoms, bands at 29 k-points) on 16 vCPUs, summing to 2.4 min.", "Our DFT code, r²SCAN single point with band energies, 2 runs (12 atoms, 45 k-points, bands at 1 k-point): 9 to 10 s each on 4 vCPUs (Intel Xeon).", "Our DFT code, HSE06 single point with band energies (12 atoms, 45 k-points, bands at 6 k-points): 55 s on 16 vCPUs (Intel Xeon).", "Our DFT code, HSE06 single point, 3 runs (cell with vacuum): from 2.2 min (24 atoms, 9 k-points) to 6.2 min (36 atoms, 6 k-points) on 16 vCPUs (Intel Xeon), summing to 14 min.", "Together these used 8.9 vCPU-hours.", "These runs were for 3 cuts of its faces together."]}}